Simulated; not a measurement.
{"formula": "Y4Mo2Al3C3", "space_group": "C2/c", "property": "relaxed structure and formation energy", "method": {"name": "r²SCAN", "program": "dft", "known_error": "On alloys and other crystals with few anions or none in our tests, it missed measured formation enthalpies by 0.05 eV per atom and volumes by 1.5% on average. Its competing phases and elements may have used any of our builds. Put on one zero, their energies agreed within 0.13 meV per atom in nine of ten, but about one magnetic run in fifty ended in another state."}, "notes": ["A learned potential took the relaxation's first steps, and DFT finished it. No distortion of lower symmetry was looked for, except any that an order of spins or orbitals brings, so the crystal may be unstable against one.", "The hull is built from a list of measured and predicted phases of these elements, in the same method. Most of those were relaxed by a learned potential and then loosely by DFT, which in a few left the potential's cell as it was.", "In our tests the cohesive energies of 22 transition metals missed by 0.4 eV per atom on average, and a compound carries its elements' errors in proportion.", "The states at the Fermi level are averaged over about 0.1 eV.", "A label such as Y1 counts that element's sites, in the structure's order.", "The formation energy is relative to hcp Y (ferromagnetic in r²SCAN, unlike the real metal; the moments lower that metal by about 40 meV per Y atom), bcc Mo, fcc Al and graphite.", "Our list of phases has no other structure of this formula, so none was compared."], "structure": {"cell": {"a": 10.215, "b": 5.987, "c": 14.397, "beta": 104.58}, "sites": [["Y", "8f", 0.1184, 0.0716, 0.101], ["Y", "8f", 0.2087, 0.0907, 0.3988], ["Mo", "8f", 0.063, 0.4123, 0.929], ["Al", "4e", 0, 0.8289, 0.25], ["Al", "8f", 0.1244, 0.4577, 0.2462], ["C", "4c", 0.25, 0.25, 0], ["C", "8f", 0.0741, 0.2769, 0.4999]], "relaxed_in": "r²SCAN", "before_relaxation": {"source": "a calculated one from the Open Quantum Materials Database", "space_group": "C2/c", "cell": {"a": 10.217, "b": 5.99, "c": 14.444, "beta": 104.57}, "sites": [["Y", "8f", 0.1187, 0.0714, 0.1009], ["Y", "8f", 0.2086, 0.0899, 0.3988], ["Mo", "8f", 0.0633, 0.4122, 0.9291], ["Al", "4e", 0, 0.8289, 0.25], ["Al", "8f", 0.1255, 0.4547, 0.2457], ["C", "4c", 0.25, 0.25, 0], ["C", "8f", 0.0744, 0.2759, 0.5]]}}, "values": {"formation_energy_eV_per_atom": -0.422, "energy_above_hull_meV_per_atom": 76, "cohesive_energy_eV_per_atom": 5.54, "band_gap_eV": 0.0, "states_at_fermi_level_per_eV_per_atom": 0.46, "unenhanced_sommerfeld_coefficient_mJ_per_K2_per_mol_of_atoms": 1.08, "density_g_per_cm3": 5.18, "volume_Å3_per_atom": 17.75, "magnetic_order": "none", "dimensions_of_bonding": 3, "is_polar": false, "nearest_neighbours_Å": {"Mo–C": 2.09, "Y–C": 2.46, "Al–Al": 2.57}, "neighbours": {"Y1 and Y2": "3 C at 2.46 to 2.52 Å, 3 Al at 3.05 to 3.11 Å, 4 Mo at 3.13 to 3.57 Å and 5 Y at 3.34 to 3.57 Å", "Mo": "3 C (1 at 2.09, 1 at 2.11 and 1 at 2.16 Å), 3 Al (1 at 2.86, 1 at 2.88 and 1 at 2.96 Å), 1 Mo at 2.87 Å and 8 Y at 3.13 to 3.57 Å", "Al1 and Al2": "2 Al at 2.57 Å (60° apart), 2 Mo at 2.86 to 2.96 Å and 4 Y at 3.05 to 3.11 Å", "C1": "2 Mo at 2.16 Å (180° apart) and 4 Y (2 at 2.46 and 2 at 2.48 Å) [CMo₂Y₄ octahedron, angles 85 to 95°]", "C2": "2 Mo at 2.09 and 2.11 Å (86° apart) and 4 Y (2 at 2.46, 1 at 2.50 and 1 at 2.52 Å) [CMo₂Y₄ octahedron, angles 85 to 103°]"}, "lowest_mixture_of_other_formulas": [{"formula": "Y2Mo2C3", "space_group": "C2/m", "share_of_atoms": 0.438, "formation_energy_eV_per_atom": -0.446, "structure_is_by_analogy": true}, {"formula": "YAl2", "space_group": "Fd-3m", "share_of_atoms": 0.281, "formation_energy_eV_per_atom": -0.581, "structure_is_from": "the Materials Project"}, {"formula": "Y3AlC", "space_group": "Pm-3m", "share_of_atoms": 0.156, "formation_energy_eV_per_atom": -0.534, "structure_is_from": "the Materials Project"}, {"formula": "Y2Mo4Al3C3", "space_group": "C2/c", "share_of_atoms": 0.125, "formation_energy_eV_per_atom": -0.445, "structure_is_from": "OQMD"}], "energy_above_that_mixture_meV_per_atom": 76}, "notes_on_the_results": {"notes": ["Through its 3 C, each Y shares edges with 2 Y and 1 Mo, and corners with 5 Y (Y–C–Y 85 to 180°) and 4 Mo. Through its 3 C, Mo shares edges with 2 Y and 1 Mo, and corners with 8 Y and 1 Mo (Mo–C–Mo 180°). That count leaves out Al.", "No lower state came from starting with parallel or opposed spins."]}, "run_times": {"relaxation_and_ground_state": ["The learned potential PET-MAD, first guess at the structure, which DFT may not use (24 atoms): 8 s on 4 vCPUs (AMD EPYC).", "r²SCAN single point (24 atoms, 24 k-points, spin-polarised): 72 s on 4 vCPUs (Intel Xeon).", "r²SCAN single point, 12 runs: from 11 s (24 atoms, 96 k-points, light settings) to 78 s (48 atoms, 50 k-points, spin-polarised, light settings) on 16 vCPUs, summing to 7.1 min.", "r²SCAN relaxation (24 atoms, 90 k-points, 6 steps): 28 s on 16 vCPUs (Intel Xeon).", "r²SCAN single point with band energies (24 atoms, 120 k-points, bands at 164 k-points): 26 s on 16 vCPUs (Intel Xeon).", "Together these used 2.2 vCPU-hours."]}}